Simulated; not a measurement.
{"formula": "Mn2Cr(PO4)3", "space_group": "C2/c", "property": "orbital make-up of the electronic states", "method": {"name": "r²SCAN+U (U = 1.7 eV on Mn and 1 eV on Cr), with Löwdin's projections of the states", "program": "our DFT code", "known_error": "In our tests on eleven compounds of Cr to Ni, VASP's U, which acts on other orbitals than our DFT code's, gave the d states 1 to 9 points more of the valence edge, in one made the lowest empty state another band's, and moved the d states' centre up by up to 0.4 eV and the anion's p down by up to 0.6 in the five where those were compared, while another choice of orbitals often changes a share by 10 to 60% of itself."}, "notes": ["Our DFT code projects the states on free atoms' orbitals, made orthogonal by Löwdin's method, and our own script averages over energy, so counts and shares are approximate.", "A shell's centre is the mean energy of the middle 80% of its filled states, over all its element's atoms, and its marks are the means around their 10% and 90% points. Its count includes its share of the bonds, so a formally empty shell has one too.", "What a shell has below the lowest energy that is counted, as in the 2s bands of N, O and F, is left out, so its count can be short.", "Energies are from the valence-band top, and states are counted down to −12 eV. A shell may have gaps between its marks, so its centre is a mean and needn't be a level. Weight in a distant band can pull a mark far out, and the centre too.", "The U lowers the filled states of the shell that it acts on and raises the empty ones, so these figures depend on its size.", "The shares of the highest filled and the lowest empty state are means over any states that are degenerate with them. Those within 0.3 eV can differ, since a flatter band nearby can outweigh that state.", "The rest of the states lies in shells that aren't named, such as most elements' outer s, or in no orbital, as between the atoms. Most metals' empty p shells aren't projected on, so their neighbours' counts and shares take in part of that weight.", "The remaining notes are on the crystal's structure and ground state.", "In our tests on oxides, the gap in r²SCAN with a U missed measured ones by 0.5 eV on average, and was about as often too wide as too narrow.", "r²SCAN+U can choose the wrong magnetic order, or give one to a crystal that really has none.", "With a U, an order of the d orbitals can distort a crystal far more than it really does."], "caution": "The crystal's structure or ground state is in some doubt; see the notes after the results.", "values": {"filled_shells": {"Mn 3d": {"electrons_per_atom": 4.9, "centre_eV": -3.81, "lower_mark_eV": -6.9, "upper_mark_eV": -0.9}, "Cr 3d": {"electrons_per_atom": 4.0, "centre_eV": -3.32, "lower_mark_eV": -6.7, "upper_mark_eV": -1.4}, "P 3p": {"electrons_per_atom": 1.0, "centre_eV": -6.11, "lower_mark_eV": -7.7, "upper_mark_eV": -3.0}, "O 2p": {"electrons_per_atom": 5.1, "centre_eV": -3.94, "lower_mark_eV": -7.7, "upper_mark_eV": -1.3}}, "shares_within_0.3_eV_of_the_valence_band_top_percent": {"O 2p": 52, "Mn 3d": 40, "Cr 3d": 1, "P 3p": 1, "the rest": 6}, "shares_within_0.3_eV_of_the_conduction_band_bottom_percent": {"Mn 3d": 56, "O 2p": 24, "Cr 3d": 7, "P 3p": 2, "the rest": 11}, "shares_of_the_highest_filled_state_percent": {"O 2p": 53, "Mn 3d": 40, "P 3p": 1, "Cr 3d": 1, "the rest": 5}, "shares_of_the_lowest_empty_state_percent": {"Mn 3d": 54, "O 2p": 16, "Cr 3d": 14, "P 3p": 2, "the rest": 14}, "other_spins_edge_below_the_valence_band_top_eV": 0.03, "other_spins_edge_above_the_conduction_band_bottom_eV": 0.1, "top_and_bottom_have_opposite_spins": false}, "structure": {"cell": {"a": 14.068, "b": 8.47, "c": 8.464, "beta": 123.42}, "sites": [["Mn", "8f", 0.1041, 0.2457, 0.1411], ["Cr", "4c", 0.25, 0.25, 0], ["P", "4e", 0, 0.539, 0.25], ["P", "8f", 0.1507, 0.1011, 0.5546], ["O", "8f", 0.0373, 0.144, 0.5229], ["O", "8f", 0.0482, 0.4364, 0.1635], ["O", "8f", 0.0989, 0.3524, 0.8939], ["O", "8f", 0.1658, 0.1522, 0.4012], ["O", "8f", 0.1718, 0.0837, 0.0685], ["O", "8f", 0.2389, 0.1669, 0.7584]], "relaxed_in": "r²SCAN+U (U = 1.7 eV on Mn and 1 eV on Cr)", "starting_structure": "a calculated one from the Alexandria database"}, "ground_state": {"method": "r²SCAN+U", "program": "our DFT code", "energy_above_hull_meV_per_atom": 87, "magnetic_order": "ferrimagnetic", "kind_of_order_is_decided_in_this_method": false}, "notes_on_the_results": {"notes": ["The remaining notes are on the crystal's structure and ground state.", "The crystal's relaxation began in space group R-3c with 36 atoms in the primitive cell, and didn't keep that symmetry.", "The magnetic order is undecided, since the lowest states are too close to rank with confidence.", "The gap depends on the order: in r²SCAN+U and on the same k-points, another state, with opposed spins and no net moment, has a gap that is 0.39 eV wider.", "The electrons with a U may settle in several states, and this is the lowest that a search found in this cell."]}, "run_times": {"this_property": ["Our DFT code, r²SCAN+U single point with density of states (36 atoms, 100 k-points, 8×8×8 k-mesh for the density of states, spin-polarised): 11 min on 16 vCPUs (AMD EPYC)."]}}